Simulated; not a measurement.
{"formula": "Na4Sr3As4", "space_group": "Immm", "property": "effective masses", "method": {"name": "r²SCAN+rVV10 without spin–orbit coupling or phonons, as the bare bands' conductivity masses, averaged over each edge's carriers at 300 K", "program": "The DFT code and BoltzTraP2 26.3.1"}, "notes": ["A carrier's mass is the harmonic mean over directions.", "The distance to the next band is the least at one k-point, among the states within 0.1 eV of the edge.", "Coordinates of k are in the reciprocal axes of the conventional cell."], "caution": "Some of these results are doubtful; see the notes after them.", "structure": {"cell": {"a": 4.748, "b": 7.586, "c": 15.565}, "sites": [["Na", "8l", 0, 0.2997, 0.3242], ["Sr", "2a", 0, 0, 0], ["Sr", "4j", 0.5, 0, 0.3756], ["As", "4h", 0, 0.167, 0.5], ["As", "4i", 0, 0, 0.2085]], "relaxed_in": "r²SCAN+rVV10", "starting_structure": "a calculated one from the Alexandria database"}, "values": {"electron_mass_mₑ": 0.54, "electron_masses_by_direction_mₑ": {"along b": 0.23, "along a": 0.88, "along c": 6.9}, "electron_density_of_states_mass_mₑ": 1.3, "effective_density_of_conduction_states_at_300_K_per_cm3": 3.7e+19, "conduction_bottom_at": "near k = (0, 0.5, 0)", "distance_to_the_next_conduction_band_eV": 1.45, "hole_mass_mₑ": 0.5, "hole_masses_by_direction_mₑ": {"along b": 0.25, "along a": 0.73, "along c": 1.9}, "hole_density_of_states_mass_mₑ": 0.66, "effective_density_of_valence_states_at_300_K_per_cm3": 1.3e+19, "valence_top_at": "zone-boundary point k = (0, 0, 1)", "distance_to_the_next_valence_band_eV": 0.22}, "ground_state": {"method": "r²SCAN+rVV10", "program": "dft", "energy_above_hull_meV_per_atom": 61, "magnetic_order": "none"}, "notes_on_the_results": {"notes": ["The gap of these bands, 0.11 eV, is well under HSE06's with spin–orbit coupling, 0.40, so a light band's mass is probably too light.", "The remaining notes are on the crystal's structure and ground state.", "In r²SCAN+rVV10, a gap as narrow as this crystal's is often half the real one, or less."], "on_the_method": {"known_error": "These bands' gap is far from HSE06's, which our tests don't cover, and a light band's mass can then be off by a factor of two or more."}}, "run_times": {"this_property": ["r²SCAN+rVV10 single point with band energies, 6 runs (11 atoms, 80 k-points): from 10 s (bands at 42 k-points) to 32 s (bands at 168 k-points) on 16 vCPUs (Intel Xeon), summing to 2.2 min.", "r²SCAN+rVV10 single point with band energies (11 atoms, 80 k-points, bands at 1 k-point): 25 s on 4 vCPUs (Intel Xeon).", "BoltzTraP2, band interpolation and Boltzmann transport (11 atoms, 4 bands, 677 irreducible k-points): 23 s on 4 vCPUs (AMD EPYC).", "Together these used 39 vCPU-minutes."]}}